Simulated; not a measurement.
{"defect": "a dangling bond on Si, backed by three Si (a model of the Pb1 centre)", "passivant": "Sb in place of the Si", "place": "0.7 Å into the Si from interface 2, Si(001) under SiO₂", "stack": "SiO₂ on Si(001)", "series": ["one dangling bond's passivants (at H136, a dangling bond on Si, backed by three Si (a model of the Pb1 centre)) in a stack of SiO₂ on Si(001), by the passivant", "Sb in place of the Si on the dangling bonds in a stack of SiO₂ on Si(001)"], "model": "The clean cell has 258 atoms and is 12.2 × 12.2 Å in the plane. It repeats 18 Å of Si and 12 Å of amorphous SiO₂, with no vacuum. In the plane the Si has r²SCAN's lattice constant (a = 5.444 Å). The film is one small, fully bonded network of about 2.3 g/cm³, which stands in for the glass. The channel's atoms with one, two and three bonds to O number 2, 6 and 2 at interface 1, and 4, 5 and 2 at interface 2. The cell is one of 48 networks that were annealed by switching bonds under a model of springs, with six H atoms on chosen sorts of site. The learned potential PET-MAD relaxed the lowest, and r²SCAN chose among eight for a low energy, a clean gap, a small field in the channel and a usual density. The cell was aged until 47 anneals and pushes with PET-MAD proposed nothing that r²SCAN put 0.01 eV lower. r²SCAN then relaxed its atoms and its period. A real interface has many local structures, and this is only one.", "method": "Plane-wave PAW DFT in our DFT code, with waves that fade out about a cutoff of 510 eV and end at 561, the one k-point (¼, ¼, ¼) and 0.01 eV of Gaussian smearing. The meta-GGA r²SCAN and the screened hybrid HSE06 each relaxed all the atoms, at a fixed lattice. The learned potential PET-MAD, which knows no charge, relaxed 12 starts of the bare defect and 15 with the passivant, and proposed their forms. Rough neutral single points, and then the relaxed states' orbitals, suggested which charges could be stable with the Fermi level between about -1.6 and 2.7 eV on HSE06's scale below. No charge past ±4 was tried, nor past ±2 in a cell that differs from the clean one only by an O atom or an added H. r²SCAN relaxed the likeliest forms, and any that were built by rule, with the charge +1, 0 or −1 when bare and +2, +1 or 0 with the passivant. HSE06 relaxed the lowest of them, and further starts. Each charge's lowest state was then solved again with a free spin and a search for lower electronic states. A charge counts only if it stays at the defect, and its periodic images are removed by this study's own solution of Komsa and Pasquarello's model for layered dielectrics. The single points are only of the charges that HSE06 holds. So small a cell can't show a shallow level. A layer's band edges are calculated apart, in the same functional on a k-mesh, and lined up by the potential at its inner atoms. They are the bulk material's, and lack a thin layer's confinement, though a monolayer's are those of the lone sheet. A crystal's have r²SCAN's shift from spin–orbit coupling, which nothing else has, and a glass's lie in the tails of its bands. No energy has vibrations or temperature.", "known_errors": "Against 10 measured activation energies of H₂'s reaction with dangling bonds and of the H's loss, with zero-point terms, HSE06 was 0.35 eV off on average (16% of their size). That missed our marks, but beat predicting no change between like cases. The others' mean misses were: HISS 0.36 eV (17%), r²SCAN 0.39 eV (18%). At the Si and Ge of a channel, its barriers counted from H₂ in the gas were on average 0.33 eV too low (21%), and its energies to free an H atom 0.48 eV too high (18%). Some of the measured barriers count from H₂ dissolved in the oxide, which could move that first error by 0.1 eV (6%) either way. Those are all in Si, SiGe, SiC or SiO₂, and no other material's, passivant's or step's energy was checked. r²SCAN's anharmonic X–H stretches were on average 2.6% from 12 measured ones, some of them on free surfaces. That failed our check, as it did no better between like cases than predicting no change. Against 10 measured levels of dangling bonds at Si and SiC under SiO₂, HSE06 was 0.58 eV off on average (28% of the gap). That failed our check, as it did no better between like cases than predicting no change. On Si its +1/0 levels were on average 0.31 eV too low (28%), and its 0/−1 levels 0.13 eV too high (12%). On SiC those of a C adatom over a second-layer C, which may not be the measured centre, were 2.01 eV too high (62%). Against 46 measured levels of main-group defects in bulk crystals, placed in the middle of such stacks' channels, HSE06 gave a value for 43, and was 0.13 eV off on average (7% of the gap). That missed our marks, but beat predicting no change between like cases. Against 24 measured levels of transition metals placed likewise, HSE06 was 0.18 eV off on average (13% of the gap). That passed our check. Against 9 measured levels in insulators, which are less surely assigned, HSE06 gave a value for 7, and was 0.54 eV off on average (8% of the insulator's calculated gap), mostly too low. That missed our marks, but beat predicting no change between like cases. Against 36 measured valence offsets at insulators, HSE06 was 0.73 eV off on average (36% of their size), mostly too low. That missed our marks, but beat predicting no change between like cases. HSE06's isotropic hyperfine couplings were a median of 22% from 9 measured ones. That missed our marks, but beat predicting no change between like cases. This stack's HSE06 barrier for holes from Si into amorphous SiO₂, as a mean over its interfaces, is 0.74 eV (17%) under the median of 4 laboratories' measurements. This stack's HSE06 barrier for electrons from the valence edge of Si into amorphous SiO₂, as a mean over its interfaces, is 0.49 eV (12%) under the median of 2 laboratories' measurements. A 4×4 k-mesh moved r²SCAN's formation energies of seven defects by up to 0.03 eV (about 1%) in a stack on Si that is 12 Å wide, and a Si vacancy's by 0.18 eV (about 5%) in one of 11 Å. The search for forms had one round unless the method says two, and it can miss a lower one, above all in a glass. After one round, a harder search put some charge over 0.1 eV lower in r²SCAN in 18 of 70 random defects, by 0.55 eV on average (19% of those formation energies) and up to 1.3. After two, a third round did so in 8 of 50 others, by 0.47 eV on average (23% of those formation energies) and up to 1.0. A state with fewer than two unpaired electrons had our DFT code's light search for lower electronic states, and its standard one lowered none of 180 such states. In 139 defects, VASP's r²SCAN levels on the same structures differed by 0.02 eV on average (0.8% of the first layer's HSE06 gap). In 73 cases drawn at random, a wider search from another seed found a passivated form over 0.1 eV lower in r²SCAN for 21, by up to 3.44 eV (74% of its binding energy). In 69 cases, VASP's r²SCAN binding energy on the same structures differed by 0.03 eV on average (0.5%).", "notes": ["Bare: At a level outside the gap of Si, one of the two charges would in time give its carrier to those bands. It stays at the defect here, since this thin cell's gap is wider or its own atoms hold it.", "With the passivant: Other charges were tried only in r²SCAN, which gave none that HSE06 took up. This cell can't show a shallow level."], "conventions": "Edges, levels and orbitals count from each functional's own valence edge of Si, where that layer comes nearest to the bare defect. A built-in field makes that edge vary with depth, which moves any energy that changes the charge. A binding energy is what it takes to remove the passivant, and a reaction energy is negative where passivation gives energy off. A solid element has its r²SCAN structure, a dense k-mesh, and no spin unless it's Cr, Mn, Fe, Co or Ni. An energy at an edge or at mid-gap has the Fermi level there in Si, and each defect in its lowest held charge. Atoms keep their numbers in the clean stack, added ones follow those, and z runs across the layers. Each near atom is at its periodic image nearest the defect, so a bond may cross the cell's edge. An IAO charge is an atom's charge in our DFT code's intrinsic atomic orbitals.", "band_edges_eV": {"HSE06": {"Si": {"valence": 0.0, "conduction": 1.13}, "amorphous SiO₂": {"valence": -3.86, "conduction": 3.61}}, "HISS": {"Si": {"valence": 0.0, "conduction": 1.41}, "amorphous SiO₂": {"valence": -4.38, "conduction": 4.17}}, "TASK": {"Si": {"valence": 0.0, "conduction": 1.0}, "amorphous SiO₂": {"valence": -3.65, "conduction": 4.84}}, "r²SCAN": {"Si": {"valence": 0.0, "conduction": 0.76}, "amorphous SiO₂": {"valence": -3.27, "conduction": 3.1}}, "G₀W₀ from HSE06, in the bulk crystal, on HSE06's scale, with no like correction to the defect's levels": {"known_error": "G₀W₀'s edges aren't shown to be better than the hybrids'. It has no vertex terms or vibrations, its gap of Si is 1.41 eV, or 26% over the 1.12 measured at room temperature, and a start from r²SCAN made seven crystals' gaps 6 to 15% narrower.", "Si": {"valence": -0.55, "conduction": 0.86}}}, "reaction_energy_at_mid-gap_eV": {"exchanging atoms with rhombohedral Sb and Si": {"HSE06": -1.05, "HISS": -1.11, "r²SCAN": -1.03}}, "effect on the gap of Si": {"bare, it has a deep level in the gap; with the passivant, it is neutral across the gap": ["HSE06", "HISS", "r²SCAN"]}, "lowest_held_charges_as_the_Fermi_level_rises_through_that_gap": {"bare": {"HSE06": ["0", "−1"], "HISS": ["0", "−1"], "TASK": ["0", "−1"], "r²SCAN": ["0", "−1"]}, "passivated": {"HSE06": ["0"], "HISS": ["0"], "r²SCAN": ["0"]}}, "charge_transition_levels_eV": {"bare": {"+1/0": {"HSE06": -0.14, "HISS": -0.06, "TASK": -0.48, "r²SCAN": -0.38}, "0/−1": {"HSE06": 0.95, "HISS": 1.29, "TASK": 0.72, "r²SCAN": 0.69}}, "passivated": "No deep level was found."}, "agreement_of_the_functionals": {"all_give_the_reaction_with_the_elements_one_sign": true, "all_give_one_effect_on_the_gap": true}, "bare_at_mid-gap_in_HSE06": [{"charge": "0", "net_spin_moment_mu_B": 1, "atoms": [{"atom": "Si7", "bonds_angstrom": {"Si17": 2.331, "Si16": 2.35, "Si8": 2.392}, "bond_angles_degrees": [109.7, 110.3, 111.4], "iao_charge": -0.12, "iao_charge_in_the_clean_stack": -0.01}], "largest_move_of_a_host_atom_angstrom": {"within 5 Å": 0.09, "beyond": 0.02}, "hirshfeld_spins": {"Si7": 0.6}, "hyperfine_couplings_MHz": [{"atom": "Si7", "isotope": "Si-29", "isotropic": -285.4, "principal_values": [-432.0, -212.8, -211.3]}, {"atom": "Si28", "isotope": "Si-29", "isotropic": -31.6, "principal_values": [-41.2, -27.4, -26.1]}, {"atom": "Si27", "isotope": "Si-29", "isotropic": -30.4, "principal_values": [-37.9, -27.7, -25.6]}, {"atom": "Si8", "isotope": "Si-29", "isotropic": -6.8, "principal_values": [-12.5, -4.9, -3.1]}], "localised_orbitals": [{"eV": -0.35, "spin": "up", "filling": 1.0, "share_on_the_near_atoms": 0.53, "largest_shares": {"Si7": 0.28, "Si28": 0.04, "Si17": 0.04}}, {"eV": 1.27, "spin": "down", "filling": 0.0, "share_on_the_near_atoms": 0.68, "largest_shares": {"Si7": 0.39}}], "included_correction_for_periodic_images_eV": 0.0}], "passivated_in_HSE06": [{"charge": "0", "net_spin_moment_mu_B": 0, "atoms": [{"atom": "Sb259", "bonds_angstrom": {"Si17": 2.571, "Si16": 2.593, "Si8": 2.632}, "bond_angles_degrees": [97.2, 97.6, 97.8], "iao_charge": 0.0}], "new_bonds_angstrom": {"Si8–Sb259": 2.63, "Si16–Sb259": 2.59, "Si17–Sb259": 2.57}, "largest_move_of_a_host_atom_angstrom": {"within 5 Å": 0.05, "beyond": 0.03}, "included_correction_for_periodic_images_eV": 0.0, "near_atoms_angstrom": {"Sb259": [0.0, 0.0, 0.0], "Si17": [-0.75, 1.79, 1.69], "Si16": [0.36, -1.94, 1.69], "Si8": [2.51, 0.77, -0.2], "O209": [1.62, -2.16, -2.08], "O191": [0.95, 0.14, -3.28], "O235": [2.82, 1.12, -1.75], "O135": [3.53, -0.4, 0.21], "O205": [0.76, 2.59, -2.35], "O134": [2.98, 2.0, 0.72], "Si160": [1.77, 1.48, -2.93], "Si4": [-1.56, 3.6, 0.44], "Si6": [0.61, -3.89, 0.4], "O204": [-3.55, -1.24, -1.26], "Si27": [2.19, -1.4, 3.06], "O215": [-1.74, -1.64, -3.23], "Si170": [1.53, -1.36, -3.48]}}], "charges_tried_and_not_held_with_the_passivant": {"r²SCAN": {"+2": "a hole lay in the stack's own filled states, wholly or in part", "+1": "a hole lay in the stack's own filled states, wholly or in part"}}, "run_times": ["r²SCAN relaxation in our DFT code, 13 runs (257 to 258 atoms): 66 to 263 s each on 16 vCPUs (AMD EPYC, Intel Xeon, Intel Xeon 6975P-C).", "search of the defect's forms with the learned potential PET-MAD, 2 runs (257 atoms): 208 to 237 s each on 16 vCPUs (AMD EPYC).", "r²SCAN single point with a search for lower states in our DFT code, 5 runs (257 to 258 atoms): 102 to 223 s each on 16 vCPUs (AMD EPYC, Intel Xeon).", "r²SCAN rough single points on the proposed forms in our DFT code, 4 runs (257 atoms): 18 to 85 s each on 16 vCPUs (AMD EPYC, Intel Xeon Platinum 8488C).", "HSE06 relaxation in our DFT code (258 atoms): 20 s on one H100.", "HSE06 single point with a search for lower states in our DFT code, 3 runs (257 to 258 atoms): 33 to 40 s each on one H200.", "HSE06 relaxation in our DFT code, 4 runs (257 atoms): 246 to 954 s each on 16 vCPUs (AMD EPYC, Intel Xeon).", "HSE06 single point with a search for lower states in our DFT code (257 atoms): 34 s on one H100.", "HISS single point with a search for lower states in our DFT code, 3 runs (257 to 258 atoms): 57 to 60 s each on one H200.", "HISS single point with a search for lower states in our DFT code (257 atoms): 69 s on one H100.", "TASK single point with a search for lower states in our DFT code, 4 runs (257 to 258 atoms): 103 to 197 s each on 16 vCPUs (AMD EPYC).", "HSE06 single point with a search for lower states in our DFT code (257 atoms): 604 s on 32 vCPUs (AMD EPYC).", "HISS single point with a search for lower states in our DFT code (257 atoms): 916 s on 32 vCPUs (Intel Xeon)."]}